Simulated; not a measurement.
{"formula": "Zr3Fe4Ge2", "space_group": "P-62m", "property": "magnetocrystalline anisotropy and orbital moments", "method": {"name": "r²SCAN with spin–orbit coupling, in the projected form, by second variation, summed by tetrahedra, without the spins' canting", "program": "dft", "known_error": "On 20 ferromagnetic metals in our tests, given their measured structures and orders, it had the measured easy direction for 16 and the anisotropy constant within a factor of two for 10, but another order can reverse its sign. r²SCAN has no unique form for spins that can tilt. On 60 random magnets with small cells, in the DFT code but with smearing, older PAW data and coarser k-meshes, the spin–orbit part in its multicollinear form, which we trust less, differed from the projected form's by a median of 21%, and had the other sign for 6."}, "notes": ["The anisotropy is for 0 K, and includes the dipolar energy. We haven't tested the orbital moments against measurements.", "The remaining notes are on the crystal's structure and ground state.", "r²SCAN puts the magnetic metals Cr, Fe and Co too low in energy beside many of their compounds, so one that has been made can seem unstable, most of all where that element is among its competing phases.", "r²SCAN can give a metal moments that are too large, or that the real one lacks, and can choose the wrong order."], "structure": {"cell": {"a": 6.782, "c": 3.639}, "sites": [["Zr", "3f", 0.407, 0, 0], ["Fe", "1a", 0, 0, 0], ["Fe", "3g", 0.7571, 0, 0.5], ["Ge", "2d", "1/3", "2/3", 0.5]], "relaxed_in": "r²SCAN", "starting_structure": "a calculated one from the Alexandria database"}, "values": {"anisotropy_constant_MJ_per_m3": 0.24, "anisotropy_energy_meV_per_magnetic_atom": 0.055, "easy_axis": "c", "hard_axis": "b", "direction_is_clear_of_the_k_point_error": true, "orbital_moments_μB": {"spins along c": {"Zr": -0.01, "Fe1": 0.048, "Fe2": 0.06}, "spins along [210]": {"Zr": -0.008, "Fe1": 0.043, "Fe2": 0.062}}}, "ground_state": {"method": "r²SCAN", "program": "dft", "energy_above_hull_meV_per_atom": 65, "magnetic_order": "antiferromagnetic"}, "notes_on_the_results": {"notes": ["In the calculated order, spins are parallel out to 3.64 Å, and opposed in 2/3 of the Fe2–Fe2 pairs at 4.54 Å and in none at 4.62 Å. An element's sites are numbered as they come in the structure. The real crystal's pattern can be another.", "Spin–orbit coupling is added to the collinear state by second variation. In r²SCAN the spin moments within atomic spheres are Zr ±0.26 and ±0.13; Fe1 ±2.67; Fe2 ±2.73 and ±2.65 μB.", "The easiest direction is c. Spins along [210] cost 0.055 meV per magnetic atom more, and along b, the hardest, 0.112. The barrier between the first two is K = 0.242 MJ/m³, to within about 0.013 from the k-points and how they are summed. The order has less symmetry than the crystal, and this is for the domain whose spins are reversed by the shortest step along [110] and kept by that along b.", "In meV per magnetic atom, the energy along [210] less that along c is made of −0.023 from spin–orbit coupling in second variation with smearing, −0.004 from removing the smearing and +0.081 from the dipolar fields between the atoms (without a sample's shape). Half the change in each element's spin–orbit energy is Zr −0.012, Fe −0.029, Ge +0.020. That splits what two elements cause together equally between them, and would add up to the first part if second order were exact.", "Orbital moments are means over a site's atoms, projected on orthogonalised (Löwdin) atomic orbitals, in second variation, and positive where parallel to the atom's spin.", "The dipolar part is summed over the spin density of the run without spin–orbit coupling. It leaves out each atom's field on itself, taking an atom to be all the points that lie nearest to it. With touching spheres as the atoms, it would be +0.082 meV per magnetic atom, in place of +0.081.", "In its projected form, r²SCAN sees the spin density only along the direction that is being tested, so a tilt of the spins away from that direction has no exchange field. Symmetry lets the spins cant when they lie along some of these directions. The projected form leaves out the energy of that canting, which can exceed the whole anisotropy, and reverse its sign.", "The finest k-mesh has 1,296 points. The directions' energies are summed on it by tetrahedra, which have no smearing but converge more slowly with the k-mesh. The density, the spin and orbital moments and the elements' shares have a Gaussian smearing of 0.1 eV. The PAW data and the cutoff, of 561 eV, are the defaults of the DFT code."]}, "run_times": {"this_property": ["r²SCAN single point (18 atoms, 162 k-points, spin-polarised): 72 s on 8 vCPUs (Intel Xeon).", "NumPy and SciPy, dipolar sum over the spin density: 10 s on 8 vCPUs (Intel Xeon).", "r²SCAN single point with force-theorem magnetic anisotropy, continued from the converged state (18 atoms, 162 k-points, 1,296-point k-mesh for the non-self-consistent bands, spin-polarised): 23 min on 8 vCPUs (Intel Xeon).", "Together these used 3.2 vCPU-hours."]}}